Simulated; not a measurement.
{"formula": "FeS2", "space_group": "Pnnm", "property": "electronic permittivity and Born charges", "method": {"name": "HSE06 perturbation theory, with the ions held, on the structure from r²SCAN", "program": "dft", "known_error": "In our tests of HSE06 on 19 crystals without moments, the electronic permittivity was typically 2% from the measured one, and at worst 35% too low."}, "notes": ["The indices and the reflectance, at normal incidence, hold well below the gap and above the vibrations, and the polarisability is by Clausius and Mossotti's relation. A single permittivity is a mean over directions, and the single index and the reflectance follow from the mean electronic permittivity. The principal indices are listed lowest first, and the birefringence is their spread.", "Tensors have x along a and y in the plane of a and b, and a Born tensor is that of the atom at its site's listed position, with a row for each direction of the field.", "The structure's stability wasn't tested in HSE06.", "The remaining notes are on the crystal's structure and ground state.", "The gap in r²SCAN is typically 20 to 30% too narrow, by our tests."], "caution": "Some of these results are doubtful; see the notes after them.", "values": {"electronic_permittivity": 10.4, "refractive_index": 3.23, "principal_refractive_indices": [3.035, 3.245, 3.396], "birefringence": 0.361, "reflectance_below_the_gap": 0.278, "electronic_polarisability_Å3_per_formula_unit": 7.32, "electronic_permittivity_tensor": [[11.5, 0, 0], [0, 10.5, 0], [0, 0, 9.21]], "born_charges_e": [{"site": "Fe", "mean": -2.18, "tensor": [[-2.35, -0.25, 0], [-0.64, -2.65, 0], [0, 0, -1.53]]}, {"site": "S", "mean": 1.09, "tensor": [[1.17, -0.42, 0], [-0.49, 1.33, 0], [0, 0, 0.77]]}]}, "measured": ["Measured on FeS2 (Pa-3): electronic permittivity 21.32 (infrared reflectivity oscillator fit).", "Measured on FeS2 (Pa-3): electronic permittivity 19.8 (298 K).", "Measured on FeS2 (pyrite type, Pa-3): refractive index 2.5 (at 496 nm).", "Measured on FeS2 (Pa-3): refractive index 2.6 (at 550 nm)."], "structure": {"cell": {"a": 4.431, "b": 5.4, "c": 3.379}, "sites": [["Fe", "2a", 0, 0, 0], ["S", "4g", 0.201, 0.3778, 0]], "relaxed_in": "r²SCAN", "starting_structure": "a measured one from the Crystallography Open Database"}, "ground_state": {"method": "r²SCAN", "program": "dft", "energy_above_hull_meV_per_atom": 0, "magnetic_order": "none"}, "notes_on_the_results": {"notes": ["Where the gap without exact exchange is narrow or closed, as it is here, HSE06's electronic permittivity can be far off."]}, "run_times": {"this_property": ["HSE06 single point (6 atoms, 48 k-points): 9 s on 16 vCPUs (AMD EPYC).", "HSE06 DFPT permittivity and Born charges with their ground state (6 atoms, 48 k-points, 192-point k-mesh for the field's response in a reduced basis, 36-point k-mesh for the exact exchange in that response): 3.7 min on 16 vCPUs (AMD EPYC).", "Together these used 61 vCPU-minutes."]}}